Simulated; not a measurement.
{"formula": "Ba3In2O6", "space_group": "I4/mmm", "property": "Bader charges", "method": {"name": "r²SCAN, with Bader's analysis of the density", "program": "our DFT code", "known_error": "In our tests on over 100 crystals, our DFT code's and VASP's mean charges of an element differed by 0.01 e in the median, and by about 0.3 e at most, in perchlorates, where our DFT code's match a calculation with all the electrons."}, "notes": ["A Bader charge is not an oxidation state: in a salt it's usually smaller, and in an alloy it also counts how the atoms share the space.", "Our own script averages the atoms' charges, and gives any maximum of the density on a bond between two like atoms of a non-metal or metalloid to those atoms.", "The remaining notes are on the crystal's structure and ground state.", "The gap of an oxide of Zn, Cd, In or tetravalent Sn in r²SCAN is often half the real one."], "structure": {"cell": {"a": 4.203, "c": 21.652}, "sites": [["Ba", "2a", 0, 0, 0], ["Ba", "4e", 0, 0, 0.1831], ["In", "4e", 0, 0, 0.3977], ["O", "4e", 0, 0, 0.3016], ["O", "8g", 0, 0.5, 0.084]], "relaxed_in": "r²SCAN", "starting_structure": "a measured one from the Crystallography Open Database"}, "values": {"mean_charges_e": {"Ba": 1.55, "In": 1.82, "O": -1.38}, "mean_basin_volumes_Å3": {"Ba": 24.0, "In": 13.4, "O": 15.4}}, "ground_state": {"method": "r²SCAN", "program": "our DFT code", "energy_above_hull_meV_per_atom": 0, "magnetic_order": "none"}, "run_times": {"this_property": ["Our DFT code, r²SCAN single point with Bader charges (11 atoms, 243 k-points): 14 s on 4 vCPUs (Intel Xeon)."]}}